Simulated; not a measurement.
{"formula": "NaHgAsO4", "space_group": "Cmcm", "property": "spin–orbit splittings at the band edges", "method": {"name": "r²SCAN with spin–orbit coupling", "program": "dft", "known_error": "In our tests on 11 semiconductors with no atom heavier than tellurium, r²SCAN's split-off energies were typically 5% under the measured ones (in Carrier and Wei, arXiv:cond-mat/0403409), while its gaps are usually too narrow, and its spin splittings have had only one test against measurement (Sakano et al., arXiv:1205.3005)."}, "notes": ["The bands, and so the gap, were made self-consistent with spin–orbit coupling, with no atom moved.", "The crystal has an inversion, which with time reversal keeps every level twofold, so no band's spins are split.", "Coordinates of k are in the reciprocal axes of the conventional cell.", "The remaining notes are on the crystal's structure and ground state.", "The gap in r²SCAN is typically 20 to 30% too narrow, by our tests."], "structure": {"cell": {"a": 6.056, "b": 9.616, "c": 6.63}, "sites": [["Na", "4a", 0, 0, 0], ["Hg", "4c", 0, 0.3021, 0.25], ["As", "4c", 0, 0.6347, 0.25], ["O", "8f", 0, 0.2487, 0.5545], ["O", "8g", 0.2265, 0.5346, 0.25]], "relaxed_in": "r²SCAN", "starting_structure": "a calculated one, made by putting other elements into a structure from the Materials Project or the Crystallography Open Database and relaxing it with the learned potential PET-OMat"}, "values": {"r²SCAN_gap_without_the_coupling_eV": 1.91, "r²SCAN_gap_with_the_coupling_eV": 1.88, "valence_top_at": "near k = (0.1, 0.99, 0.49)", "conduction_bottom_at": "Γ", "valence_spin_splitting_meV": 0, "valence_spin_splitting_coefficient_α_eV_Å": 0, "conduction_spin_splitting_meV": 0, "conduction_spin_splitting_coefficient_α_eV_Å": 0}, "ground_state": {"method": "r²SCAN", "program": "dft", "energy_above_hull_meV_per_atom": 0, "magnetic_order": "none"}, "notes_on_the_results": {"notes": ["Without the coupling, neither edge is a threefold level that lies clear of the other bands, so no split-off energy is given."]}, "run_times": {"this_property": ["r²SCAN+SOC single point with band energies (14 atoms, 48 k-points, with a search for the band edges over many further k-points): 10 s on 16 vCPUs (Intel Xeon)."]}}